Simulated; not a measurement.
{"formula": "Sr6PtAg5", "space_group": "Cmmm", "property": "orbital make-up of the electronic states", "method": {"name": "r²SCAN, with Löwdin's projections of the states", "program": "our DFT code", "known_error": "In our tests on 61 crystals, our DFT code and VASP agreed within 0.05 eV on a centre and 1 point on a share nine times in ten, but another choice of orbitals often changes a share by 10 to 60% of itself, and typically moves a centre by 0.1 eV, or by 0.3 for an early metal's d and 0.7 for a metal's p."}, "notes": ["Our DFT code projects the states on free atoms' orbitals, made orthogonal by Löwdin's method, and our own script averages over energy, so counts and shares are approximate.", "A shell's centre is the mean energy of the middle 80% of its filled states, over all its element's atoms, and its marks are the means around their 10% and 90% points. Its count includes its share of the bonds, so a formally empty shell has one too.", "Energies are from the Fermi level, and states are counted down to −12 eV. A shell may have gaps between its marks, so its centre is a mean and needn't be a level. Weight in a distant band can pull a mark far out, and the centre too.", "Densities of states are of both spins, and are converged to about 5%, except beside narrow peaks and in dips. Those at the Fermi level are averaged over about 0.1 eV, so beside a steep edge they take in its tail.", "The rest of the states lies in shells that aren't named, such as most elements' outer s, or in no orbital, as between the atoms. Most metals' empty p shells aren't projected on, so their neighbours' counts and shares take in part of that weight.", "The empty d shell of Sr is projected on for the shares, and not for the counts.", "The d shell of Sr is wide enough to take in part of the neighbours' states, so its weight at the Fermi level can be too high.", "These states are calculated without spin–orbit coupling, which would split Pt 5d."], "values": {"filled_shells": {"Pt 5d": {"electrons_per_atom": 9.5, "centre_eV": -2.67, "lower_mark_eV": -3.0, "upper_mark_eV": -2.2}, "Ag 4d": {"electrons_per_atom": 9.9, "centre_eV": -5.01, "lower_mark_eV": -5.2, "upper_mark_eV": -4.7}}, "states_at_the_fermi_level_per_eV_per_atom": 0.7, "mean_states_per_eV_per_atom_in_ranges_from_the_fermi_level": {"−1.5 to 0 eV": 0.3, "−0.3 to 0 eV": 0.63, "0 to 0.3 eV": 0.76, "0 to 1.5 eV": 0.64}, "shares_at_the_fermi_level_percent": {"Sr 4d": 67, "Ag 4d": 2, "Pt 5d": 1, "the rest": 29}, "states_at_the_fermi_level_per_eV_per_atom_of_its_element": {"Sr 4d": 0.95, "Pt 5d": 0.12, "Ag 4d": 0.028}}, "structure": {"cell": {"a": 5.421, "b": 16.33, "c": 7.736}, "sites": [["Sr", "4k", 0, 0, 0.2363], ["Sr", "8n", 0, 0.3399, 0.2444], ["Pt", "2b", 0.5, 0, 0], ["Ag", "2c", 0.5, 0, 0.5], ["Ag", "4i", 0, 0.1759, 0], ["Ag", "4j", 0, 0.1684, 0.5]], "relaxed_in": "r²SCAN", "starting_structure": "a calculated one from the Alexandria database"}, "ground_state": {"method": "r²SCAN", "program": "our DFT code", "energy_above_hull_meV_per_atom": 66, "magnetic_order": "none"}, "notes_on_the_results": {"notes": ["Within 1.5 eV of the Fermi level the density of states, per eV and atom and averaged over about 0.1 eV, is highest (0.78) at +0.25 eV. Within 1.5 eV of the Fermi level it is lowest (0.16) at −1.20 eV."]}, "run_times": {"this_property": ["Our DFT code, r²SCAN single point with density of states, 2 runs (12 atoms, 245 k-points, 1,521-point k-mesh for the density of states): 39 to 88 s each on 16 vCPUs.", "Of these, the runs added for the analysis of the shells (methods run: r²SCAN) used 10 vCPU-minutes.", "Of these, the runs added for the analysis of the Fermi level (methods run: r²SCAN) used 23 vCPU-minutes.", "A calculation may also rest on runs that weren't added for it."]}}